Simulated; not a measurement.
{"formula": "Sr2Ni2GeN", "space_group": "Immm", "property": "Bader charges", "method": {"name": "r²SCAN, with Bader's analysis of the density", "program": "our DFT code", "known_error": "In our tests on over 100 crystals, our DFT code's and VASP's mean charges of an element differed by 0.01 e in the median, and by about 0.3 e at most, in perchlorates, where our DFT code's match a calculation with all the electrons."}, "notes": ["A Bader charge is not an oxidation state: in a salt it's usually smaller, and in an alloy it also counts how the atoms share the space.", "Our own script averages the atoms' charges, and gives any maximum of the density on a bond between two like atoms of a non-metal or metalloid to those atoms.", "Electrons between the atoms, as in an electride, count as an atom's unless the density has a maximum there."], "caution": "The crystal's structure or ground state is in some doubt; see the notes after the results.", "values": {"mean_charges_e": {"Sr": 1.36, "Ni": -0.23, "Ge": -0.76, "N": -1.51}, "mean_basin_volumes_Å3": {"Sr": 19.5, "Ni": 17.3, "Ge": 26.8, "N": 14.4}}, "structure": {"cell": {"a": 4.017, "b": 6.123, "c": 9.337}, "sites": [["Sr", "4i", 0, 0, 0.316], ["Ni", "4g", 0, 0.2064, 0], ["Ge", "2b", 0, 0.5, 0.5], ["N", "2d", 0.5, 0, 0.5]], "relaxed_in": "r²SCAN", "starting_structure": "a calculated one, made by putting other elements into a structure from the Materials Project or the Crystallography Open Database and relaxing it with the learned potential PET-OMat"}, "ground_state": {"method": "r²SCAN", "program": "our DFT code", "energy_above_hull_meV_per_atom": 6, "magnetic_order": "ferromagnetic", "kind_of_order_is_decided_in_this_method": false}, "notes_on_the_results": {"notes": ["The remaining notes are on the crystal's structure and ground state.", "The magnetic order is undecided, since the lowest states are too close to rank with confidence. DFT often gives a metal weak moments that the real one lacks, so this one's may not be real."]}, "run_times": {"this_property": ["Our DFT code, r²SCAN single point with Bader charges (6 atoms, 768 k-points, spin-polarised): 51 s on 4 vCPUs (AMD EPYC)."]}}